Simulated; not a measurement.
{"formula": "MgH4C4O6", "space_group": "I222", "property": "band gap under pressure", "method": {"name": "r²SCAN, from cells of slightly less and more volume with the shape and atoms relaxed, at 0 K", "program": "dft", "known_error": "In our tests of r²SCAN on nine mostly stiff crystals without moments, the gap's dE/d ln V was on average 1.0 eV from the measured one and its dE/dP 7 meV per GPa, though a soft crystal's error per GPa can be many times that."}, "notes": ["The remaining notes are on the crystal's structure and ground state.", "Another structure of this formula may hold other molecules, as an isomer does, and then isn't a form of the same compound.", "The gap in r²SCAN is typically 20 to 30% too narrow, by our tests."], "caution": "The crystal's structure or ground state is in some doubt; see the notes after the results.", "values": {"gap_slope_with_pressure_meV_per_GPa": -58.5, "gap_slope_with_log_volume_eV": 2.72, "least_direct_gap_slope_with_log_volume_eV": 2.2, "hydrostatic_bulk_modulus_GPa": 46.5}, "structure": {"cell": {"a": 5.014, "b": 9.224, "c": 11.443}, "sites": [["Mg", "4i", 0, 0, 0.2143], ["H", "8k", 0.1712, 0.3632, 0.0775], ["H", "8k", 0.13, 0.3402, 0.6188], ["C", "8k", 0.0478, 0.2673, 0.0639], ["C", "8k", 0.195, 0.2774, 0.8571], ["O", "8k", 0.192, 0.1372, 0.0895], ["O", "8k", 0.1977, 0.1014, 0.3466], ["O", "8k", 0.2194, 0.3392, 0.3117]], "relaxed_in": "r²SCAN", "starting_structure": "a measured one from the Crystallography Open Database"}, "ground_state": {"method": "r²SCAN", "program": "dft", "energy_above_hull_meV_per_atom": 146, "band_gap_eV": 4.95, "magnetic_order": "none"}, "notes_on_the_results": {"notes": ["With 2% less and more volume (steps of 0.02 in ln V), and the shape and atoms relaxed, the pressure changes by +0.99 and −0.87 GPa, which is a bulk modulus of 46.5 GPa. Each 1% of volume changes a by 0.61%, b by 0.16% and c by 0.23%.", "The r²SCAN gap changes by −56 meV when squeezed and by +53 meV when stretched, so dE/d ln V is 2.72 eV and dE/dP is −58.5 meV per GPa.", "The least direct gap changes by −45 meV when squeezed and by +43 meV when stretched, so its dE/d ln V is 2.20 eV and its dE/dP is −47.2 meV per GPa.", "The remaining notes are on the crystal's structure and ground state.", "Its volume ends 7% smaller than in the measured structure from which it began, which is beyond the usual error.", "Another structure of this formula, a measured one (COD 4504376) in space group C2/c, lies 9 meV per atom below the crystal."]}, "run_times": {"this_property": ["r²SCAN relaxation in a fixed cell, 8 runs (30 atoms, 160 k-points): from 14 s (2 steps) to 39 s (9 steps) on 16 vCPUs (AMD EPYC), summing to 3.5 min.", "r²SCAN single point with band energies, 3 runs (30 atoms, 45 k-points, bands at 30 k-points): 9 to 10 s each on 16 vCPUs (AMD EPYC), summing to 28 s.", "Together these used 63 vCPU-minutes."]}}